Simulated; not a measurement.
{"formula": "LiSrPO4", "space_group": "P6_1", "property": "second-order optical susceptibility", "method": {"name": "r²SCAN perturbation theory to third order, for the electrons at low frequency with the ions held", "program": "The DFT code, with our own scripts for the figures over directions", "known_error": "In our tests on 17 crystals with gaps over 1.5 eV in r²SCAN, a main entry was typically 15% from the one measured with infrared light and at worst 3 times it, in NaNO₂, and small entries were far rougher."}, "notes": ["The response has local fields but no excitons, and keeps r²SCAN's own gap, which is about 5.9 eV on its k-mesh, though a mesh can miss the band edges.", "d is half of χ⁽²⁾, in Voigt's notation with x along a and z along c. Symmetry, and Kleinman's at low frequency, gives the entries that aren't listed, and all change sign in the inverted crystal.", "A powder's d is Kurtz and Perry's root mean square over orientations, which ignores phase matching. The largest d is a size, without its sign.", "Miller's ratio is the powder's d over the cube of the mean linear susceptibility.", "The remaining notes are on the crystal's structure and ground state.", "The gap in r²SCAN is typically 20 to 30% too narrow, by our tests."], "values": {"powder_d_pm_per_V": 0.4, "largest_d_with_pump_and_harmonic_polarised_alike_pm_per_V": 0.94, "light_polarised_for_that_d": "along c", "d_pm_per_V": {"d33": -0.94, "d31": 0.24}, "refractive_indices_for_light_polarised": {"across c": 1.615, "along c": 1.623}, "miller_ratio_pm_per_V": 0.095}, "structure": {"cell": {"a": 4.99, "c": 24.661}, "sites": [["Li", "6a", 0.2802, 0.6108, 0], ["Sr", "6a", 0.0013, 0.0116, 0.3905], ["P", "6a", 0.2918, 0.6801, 0.8005], ["O", "6a", 0.0269, 0.3389, 0.3055], ["O", "6a", 0.0949, 0.6003, 0.1776], ["O", "6a", 0.1032, 0.7499, 0.4742], ["O", "6a", 0.1911, 0.6155, 0.0771]], "relaxed_in": "r²SCAN", "starting_structure": "a calculated one from the Materials Cloud three-dimensional crystals database, as copied in the data set Massive Atomic Diversity"}, "ground_state": {"method": "r²SCAN", "program": "dft", "energy_above_hull_meV_per_atom": 13, "magnetic_order": "none"}, "run_times": {"this_property": ["r²SCAN DFPT Raman tensors and χ⁽²⁾ with their ground state (42 atoms, 16 k-points, further k-points of its own for the field's response): 3.2 min on 16 vCPUs (Intel Xeon)."]}}